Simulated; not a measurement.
{"formula": "HgCoPu2O8", "space_group": "Cmmm", "property": "effective masses", "method": {"name": "r²SCAN+U without spin–orbit coupling or phonons, as the bare bands' conductivity masses, averaged over each edge's carriers at 300 K", "program": "The DFT code and BoltzTraP2 26.3.1"}, "notes": ["A carrier's mass is the harmonic mean over directions.", "The distance to the next band is the least at one k-point, among the states within 0.1 eV of the edge.", "The moments are held in their order, which a real crystal may have lost at 300 K. Another order, even of nearly the same energy, can halve or double a heavy mass.", "Values are capped at 50 mₑ. A heavier mass is only rough, and the interpolation's noise can make it far too light.", "These masses can depend strongly on the U, and with the same U two codes differed by a quarter in one of our tests. Real carriers in such a crystal may hop as small polarons, which are left out.", "In reality an actinide's 5f bands are much changed by spin–orbit coupling and by correlation, which are left out, so the figures for any edge that is made of them are only a rough guide.", "The remaining notes are on the crystal's structure and ground state.", "A partly filled 5f shell has several states in r²SCAN, and a calculation can end in one that is up to 0.1 eV per atom above the lowest, with another gap and another ranking of the magnetic orders.", "r²SCAN puts the filled 5f levels of plutonium too high and the empty ones too low, so the real gap may be much wider than r²SCAN's, as it was by 1.5 to 2 eV in our tests of three dioxides.", "r²SCAN+U can choose the wrong magnetic order, or give one to a crystal that really has none."], "caution": "Some of these results are doubtful; see the notes after them.", "values": {"electron_mass_mₑ": 4.2, "electron_masses_by_direction_mₑ": {"along c": 1.7, "along a": 7.8, "along b": "over 50"}, "electron_density_of_states_mass_mₑ": 7.1, "effective_density_of_conduction_states_at_300_K_per_cm3": 4.7e+20, "distance_to_the_next_conduction_band_of_its_spin_eV": 0.06, "hole_mass_mₑ": 5.8, "hole_masses_by_direction_mₑ": {"along a": 3.8, "along c": 4.0, "along b": "over 50"}, "hole_density_of_states_mass_mₑ": 7.2, "effective_density_of_valence_states_at_300_K_per_cm3": 4.8e+20, "distance_to_the_next_valence_band_of_its_spin_eV": 0.16}, "structure": {"cell": {"a": 6.581, "b": 6.767, "c": 7.212}, "sites": [["Hg", "2a", 0, 0, 0], ["Co", "2d", 0, 0, 0.5], ["Pu", "4l", 0, 0.5, 0.2605], ["O", "4g", 0.3105, 0, 0], ["O", "4h", 0.2968, 0, 0.5], ["O", "8n", 0, 0.2257, 0.2766]], "relaxed_in": "r²SCAN+U (U = 2.3 eV on Co)", "starting_structure": "a calculated one from the Alexandria database"}, "ground_state": {"method": "r²SCAN+U", "program": "dft", "energy_above_hull_meV_per_atom": 63, "magnetic_order": "antiferromagnetic"}, "notes_on_the_results": {"notes": ["Electrons: 1.72 mₑ along c, 7.80 along a and 1100 along b, with a harmonic mean of 4.22. Their density-of-states mass, with all bands and valleys, is 7.10 mₑ. At the edge's own wavevector, the next band of its spin lies 0.15 eV higher. Among the states within 0.1 eV of the edge, that vertical distance falls to about 0.06 eV.", "Holes: 3.79 mₑ along a, 4.01 along c and 180 along b, with a harmonic mean of 5.78. Their density-of-states mass, with all bands and valleys, is 7.19 mₑ. At the edge's own wavevector, the next band of its spin lies 0.35 eV lower. Among the states within 0.1 eV of the edge, that vertical distance falls to about 0.16 eV.", "The gap of these bands, 0.67 eV, is well under HSE06's, 1.91, so their edges may be other states than the real ones, or have other shapes.", "The magnetic cell is twice as large as the crystal's primitive cell. That folds the bands, so the next band can be the same one, brought from another wavevector.", "The remaining notes are on the crystal's structure and ground state.", "The ground state's moments on plutonium are the spins alone, without the orbital moments that spin–orbit coupling brings. The real moments on plutonium, and their order, may be quite different, or they may vanish.", "In its magnetic order, a distortion strains the crystal by up to 0.9% and shifts atoms by up to 0.08 Å, which is averaged out in the structure that is given."], "on_the_method": {"known_error": "We have no test on magnets or on bands as narrow as its electrons' and holes', whose masses depend strongly on the functional and the U, and whose real carriers often hop as small polarons."}}, "run_times": {"this_property": ["r²SCAN+U single point with band energies, 5 runs (24 atoms, 128 k-points, spin-polarised): from 33 s (bands at 55 k-points) to 8.5 min (bands at 320 k-points) on 16 vCPUs, summing to 19 min.", "BoltzTraP2, band interpolation and Boltzmann transport (24 atoms, 12 bands, 551 irreducible k-points): 5 s on 4 vCPUs (AMD EPYC).", "Together these used 5.1 vCPU-hours."]}}